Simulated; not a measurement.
{"formula": "Ca4HfN4", "space_group": "P-1", "property": "electronic permittivity and Born charges", "method": {"name": "HSE06 perturbation theory, with the ions held, on the structure from r²SCAN", "program": "dft", "known_error": "In our tests of HSE06 on 19 crystals without moments, the electronic permittivity was typically 2% from the measured one, and at worst 35% too low."}, "notes": ["The indices and the reflectance, at normal incidence, hold well below the gap and above the vibrations, and the polarisability is by Clausius and Mossotti's relation. A single permittivity is a mean over directions, and the single index and the reflectance follow from the mean electronic permittivity. The principal indices are listed lowest first, and the birefringence is their spread.", "Tensors have x along a and y in the plane of a and b, and a Born tensor is that of the atom at its site's listed position, with a row for each direction of the field. An element's sites are numbered in the structure's order.", "The structure's stability wasn't tested in HSE06.", "The values leave out spin–orbit coupling.", "The remaining notes are on the crystal's structure and ground state.", "The gap in r²SCAN is typically 20 to 30% too narrow, by our tests."], "values": {"electronic_permittivity": 5.04, "refractive_index": 2.24, "principal_refractive_indices": [2.223, 2.247, 2.263], "birefringence": 0.04, "reflectance_below_the_gap": 0.147, "electronic_polarisability_Å3_per_formula_unit": 20.7, "electronic_permittivity_tensor": [[4.97, -0.03, 0.03], [-0.03, 5.08, 0.05], [0.03, 0.05, 5.07]], "born_charges_e": [{"site": "Ca1", "mean": 2.21, "tensor": [[1.91, 0.29, 0.14], [0.29, 2.36, -0.13], [0.15, -0.06, 2.37]]}, {"site": "Ca2", "mean": 2.17, "tensor": [[2.23, -0.13, 0.07], [-0.1, 2.35, 0.01], [-0.11, -0.06, 1.92]]}, {"site": "Ca3", "mean": 2.27, "tensor": [[2.23, -0.15, 0], [-0.18, 2.33, 0.04], [0.16, 0.15, 2.26]]}, {"site": "Ca4", "mean": 2.31, "tensor": [[2.58, -0.12, -0.23], [-0.14, 2.1, 0.12], [-0.14, 0.11, 2.24]]}, {"site": "Hf", "mean": 2.56, "tensor": [[2.38, 0, -0.26], [0.03, 2.52, -0.21], [-0.26, -0.23, 2.8]]}, {"site": "N1", "mean": -2.8, "tensor": [[-3.23, -0.73, -0.2], [-0.74, -2.77, -0.12], [-0.33, -0.24, -2.4]]}, {"site": "N2", "mean": -2.89, "tensor": [[-2.48, 0.38, 0.4], [0.48, -3.34, -0.76], [0.26, -0.56, -2.86]]}, {"site": "N3", "mean": -2.87, "tensor": [[-2.88, 0.68, -0.47], [0.58, -2.78, 0.58], [-0.4, 0.41, -2.97]]}, {"site": "N4", "mean": -2.96, "tensor": [[-2.75, -0.21, 0.55], [-0.21, -2.77, 0.46], [0.67, 0.5, -3.35]]}]}, "structure": {"cell": {"a": 6.095, "b": 6.099, "c": 9.253, "alpha": 84.8, "beta": 70.78, "gamma": 68.45}, "sites": [["Ca", "2i", 0.0407, 0.2462, 0.4032], ["Ca", "2i", 0.2639, 0.2444, 0.9924], ["Ca", "2i", 0.3099, 0.7311, 0.8075], ["Ca", "2i", 0.4505, 0.2635, 0.5738], ["Hf", "2i", 0.1062, 0.7192, 0.2367], ["N", "2i", 0.0741, 0.4878, 0.802], ["N", "2i", 0.1848, 0.0155, 0.6159], ["N", "2i", 0.3029, 0.5141, 0.3779], ["N", "2i", 0.3061, 0.8459, 0.0477]], "relaxed_in": "r²SCAN", "starting_structure": "a calculated one from the Materials Project"}, "ground_state": {"method": "r²SCAN", "program": "dft", "energy_above_hull_meV_per_atom": 0, "magnetic_order": "none"}, "run_times": {"this_property": ["HSE06 single point (18 atoms, 18 k-points): 23 s on 16 vCPUs (AMD EPYC).", "HSE06 DFPT permittivity and Born charges with their ground state (18 atoms, 18 k-points, further k-points of its own for the field's response): 2.8 min on 16 vCPUs (Intel Xeon).", "Together these used 51 vCPU-minutes."]}}